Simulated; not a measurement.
{"formula": "Zr6Co2In", "space_group": "Immm", "property": "plasma frequency and Fermi velocity", "method": {"name": "r²SCAN", "program": "The DFT code and BoltzTraP2 26.3.1", "known_error": "In our tests on 28 metals, its plasma frequencies missed the measured ones by 13% in the median and were mostly too high, most of all in the magnets Fe and FeSn, at 1.7 and 2.6 times the measured."}, "notes": ["BoltzTraP2 interpolated the bands from 677 irreducible k-points. The sums over the Fermi surface are at 300 K, without spin–orbit coupling. The plasma frequency is Drude's, unscreened. All electrons are taken to have one mean free path λ, which isn't calculated. Correlations that make electrons heavier are left out.", "These are the figures of the magnetic order that is given, and can change much with that order.", "The remaining notes are on the crystal's structure and ground state.", "r²SCAN puts the magnetic metals Cr, Fe and Co too low in energy beside many of their compounds, so one that has been made can seem unstable, most of all where that element is among its competing phases.", "r²SCAN can give a metal moments that are too large, or that the real one lacks, and can choose the wrong order."], "structure": {"cell": {"a": 8.554, "b": 8.73, "c": 9.811}, "sites": [["Zr", "8l", 0, 0.2921, 0.2347], ["Zr", "8m", 0.1923, 0, 0.1742], ["Zr", "8n", 0.3018, 0.316, 0], ["Co", "4g", 0, 0.1526, 0], ["Co", "4i", 0, 0, 0.3718], ["In", "2b", 0, 0.5, 0.5], ["In", "2d", 0.5, 0, 0.5]], "relaxed_in": "r²SCAN", "starting_structure": "a calculated one from the Alexandria database"}, "values": {"plasma_frequency_eV": 1.64, "rms_fermi_velocity_1e5_m_per_s": 1.67, "resistivity_times_mean_free_path_1e-16_ohm_m2": 33.1, "lowest_plasma_frequency_eV": 1.56, "highest_plasma_frequency_eV": 1.7, "resistivity_times_mean_free_path_along_best_axis_1e-16_ohm_m2": 31.3, "resistivity_times_mean_free_path_along_worst_axis_1e-16_ohm_m2": 35.5}, "ground_state": {"method": "r²SCAN", "program": "dft", "energy_above_hull_meV_per_atom": 104, "magnetic_order": "antiferromagnetic"}, "notes_on_the_results": {"notes": ["The plasma frequency is 1.70 eV along a, 1.66 along c and 1.56 along b, with a root mean square of 1.64. On their own k-mesh, these sums have 0.76 states per eV and atom at the Fermi level.", "The resistivity times λ is 31.3 × 10⁻¹⁶ Ω m² along a, 32.7 along c and 35.5 along b, with a harmonic mean of 33.1."]}, "run_times": {"this_property": ["r²SCAN single point with band energies, 8 runs (18 atoms, 256 k-points, spin-polarised): from 96 s (bands at 102 k-points) to 8.3 min (bands at 338 k-points) on 16 vCPUs, summing to 38 min.", "BoltzTraP2, band interpolation and Boltzmann transport, 4 runs (18 atoms, 30 bands): from 5 s (38 irreducible k-points) to 10 s (677 irreducible k-points) on 4 vCPUs (AMD EPYC), summing to 29 s.", "Together these used 10 vCPU-hours."]}}